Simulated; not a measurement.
{"formula": "LiAcPt2Sn2", "space_group": "P-3m1", "property": "Mössbauer parameters", "of": {"nucleus": "119Sn"}, "method": {"name": "r²SCAN", "program": "dft", "known_error": "In our tests its isomer shifts missed 27 measured ones by 0.12 mm/s on average, and its splittings were typically a quarter off, and too large for tin(II)."}, "notes": ["The parameters are for atoms at rest. Velocities are for the γ ray of 23.87 keV. The splitting has the sign of eQVzz, for the excited level's tabulated quadrupole moment Q of −132 mb (Stone, IAEA, INDC(NDS)-0833, 2021).", "The isomer shift is against CaSnO₃ or SnO₂, from the density at the nucleus by a straight line that is fitted to the measured shifts of 27 sites. How well it ranks similar crystals hasn't been tested.", "Spin–orbit coupling is left out, which can move the gradients at and beside Pt and Sn. In our tests it moved some heavy elements' by next to nothing, and Bi's in Bi₂Se₃ by over half."], "structure": {"cell": {"a": 4.597, "c": 7.374}, "sites": [["Li", "1a", 0, 0, 0], ["Ac", "1b", 0, 0, 0.5], ["Pt", "2d", "1/3", "2/3", 0.2077], ["Sn", "2d", "1/3", "2/3", 0.8293]], "relaxed_in": "r²SCAN", "starting_structure": "a calculated one from the Alexandria database"}, "values": {"sites": {"Sn": {"isomer_shift_mm_per_s": 1.74, "quadrupole_splitting_mm_per_s": -0.85, "Vzz_1e21_V_per_m2": 10.3, "asymmetry": 0, "Vzz_axis": "along c (towards a neighbouring Pt)"}}}, "ground_state": {"method": "r²SCAN", "program": "dft", "energy_above_hull_meV_per_atom": 0, "magnetic_order": "none"}, "notes_on_the_results": {"notes": ["By Löwdin's projections, Sn's valence shell holds 1.40 s and 2.91 p electrons, of which the p orbital along the axis of Vzz holds 0.93 electrons, and the two across it 0.99 each on average. These counts move charge from anions to cations, so they compare only between sites with like neighbours, and to about 0.03 electron. In our tests an imbalance of under 0.2 electron followed the gradient poorly. In a few test crystals an s electron was worth about +3.6 mm/s of shift, and a p electron −0.4."]}, "run_times": {"this_property": ["r²SCAN single point with electric field gradients (6 atoms, 3,564 k-points): 25 s on 16 vCPUs (Intel Xeon).", "r²SCAN single point with electric field gradients (6 atoms, 1,728 k-points): 31 s on 4 vCPUs (Intel Xeon).", "r²SCAN single point (6 atoms, 847 k-points): 29 s on 4 vCPUs (Intel Xeon).", "Together these used 11 vCPU-minutes."]}}